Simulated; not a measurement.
{"material": "amorphous In₁₇Te₇₅Se₈", "nominal_atomic_percent": {"In": 17.0, "Se": 8.0, "Te": 75.0}, "how_its_cells_were_made": "A learned potential (a NEP) cooled 6 melts of about 100 atoms (starting temperature 1200 K) at 0.7 K/ps, under 0.3 GPa, and another, PET-MAD, annealed them. VASP, in r²SCAN+rVV10 without spin, then relaxed each glass's atoms and volume at 0 K. The melts were cooled under a load, which was chosen to bring six trial glasses near their measured densities. So fast a quench leaves more disorder than a real glass has, and the composition may really crystallise or unmix.", "cell": "Number 3 of 6. One cell's values scatter about the glass's.", "atoms_in_the_cell": {"In": 16, "Se": 8, "Te": 73}, "structure": {"method": "A learned potential's quench, last relaxed in r²SCAN+rVV10 by our DFT code.", "cubic_cell_side_angstrom": 15.142, "positions_angstrom": {"In": [[0.03, 2.33, 5.59], [0.27, 3.48, 1.47], [0.92, 0.04, 2.14], [2.95, 2.5, 3.85], [2.82, 7.04, 12.39], [12.29, 7.86, 8.37], [9.39, 7.4, 11.28], [3.77, 10.01, 9.94], [8.96, 6.38, 1.96], [7.63, 4.41, 13.32], [11.57, 10.76, 10.83], [8.75, 0.83, 15.09], [0.08, 9.53, 10.57], [6.44, 12.33, 1.48], [4.96, 8.87, 2.22], [1.39, 7.18, 8.14]], "Se": [[1.66, 0.31, 4.63], [1.73, 9.75, 8.3], [0.89, 4.29, 3.86], [5.46, 10.35, 0.22], [13.28, 10.25, 8.88], [2.41, 1.99, 1.15], [0.69, 6.91, 10.69], [5.54, 2.19, 3.91]], "Te": [[7.97, 5.07, 10.57], [1.96, 8.95, 14.21], [3.19, 13.31, 14.77], [6.1, 3.22, 7.77], [3.53, 6.24, 6.57], [9.12, 10.15, 2.75], [12.03, 6.33, 10.77], [8.77, 13.12, 15.09], [6.51, 12.05, 11.49], [10.51, 4.28, 13.86], [1.23, 1.79, 10.41], [14.64, 1.06, 13.59], [14.42, 3.6, 12.59], [8.46, 13.62, 8.2], [4.76, 14.57, 1.51], [12.8, 1.19, 4.46], [10.96, 1.58, 13.45], [5.27, 14.36, 12.33], [13.97, 3.81, 8.19], [11.84, 4.31, 4.52], [11.29, 4.24, 8.79], [14.01, 12.56, 3.81], [0.91, 12.6, 1.12], [7.12, 11.83, 4.25], [6.36, 4.61, 3.57], [10.68, 3.97, 1.66], [14.65, 5.37, 14.77], [14.76, 13.65, 9.99], [1.95, 10.91, 12.19], [7.0, 0.1, 6.37], [5.45, 12.02, 8.94], [13.44, 8.57, 4.45], [10.52, 12.79, 2.2], [6.99, 6.74, 14.84], [11.7, 13.78, 7.21], [11.74, 11.8, 5.18], [13.31, 6.66, 2.43], [12.94, 9.07, 12.69], [9.19, 1.71, 2.59], [4.96, 13.61, 5.62], [2.71, 0.48, 8.32], [5.6, 5.8, 8.98], [12.58, 10.69, 14.93], [3.55, 4.41, 12.93], [2.42, 3.25, 6.95], [9.73, 0.79, 9.06], [9.77, 8.42, 7.32], [11.37, 13.32, 11.85], [3.11, 3.91, 10.23], [14.42, 14.44, 7.35], [5.06, 8.64, 6.59], [13.44, 13.01, 13.7], [2.3, 13.07, 9.49], [6.41, 2.17, 14.34], [4.0, 10.25, 4.57], [13.49, 1.3, 1.73], [10.18, 2.69, 6.17], [8.16, 4.67, 6.33], [8.98, 8.56, 13.81], [7.27, 7.99, 3.63], [0.56, 11.49, 5.68], [2.19, 0.26, 12.77], [14.1, 6.4, 6.69], [9.07, 9.8, 9.79], [8.84, 14.22, 4.12], [10.22, 6.59, 4.84], [1.17, 9.13, 4.32], [11.17, 7.64, 0.61], [5.2, 8.05, 11.21], [4.82, 4.9, 1.13], [5.76, 1.01, 10.2], [8.28, 1.24, 11.39], [3.01, 6.9, 1.81]]}}, "density": {"method": "The volume that VASP's r²SCAN+rVV10 gave after the learned potential's quench.", "known_error": "It was about 4% under the measured density in 32 chalcogenide glasses and films.", "g_per_cm3": 5.64}, "thermal_conductivity": {"method": "Calculated by the harmonic theory of Allen and Feldman, in r²SCAN+rVV10 without spin, by our plane-wave PAW DFT code. That relaxed the cell's atoms again at its volume, to 0.003 eV/Å, and found its force constants by perturbation theory, at 300 eV and Γ. They were interpolated to 4×4×4 wavevectors, with the long-ranged forces of the Born charges. A mode's diffusivity sums its couplings to the others by the heat flux, and we gave that sum's delta function a Gaussian's standard deviation of 0.27 meV, which is four spacings of the lower half of the modes. The modes have Bose–Einstein statistics, and the structure is frozen at every temperature. Anharmonicity, the long free paths of sound waves, any electrons' heat and a film's interfaces are left out.", "known_error": "It usually reads low, and it failed its check on changes. For about 35 chalcogenide glasses and films at room temperature, it gave a median of about 0.75 of the measured value, and 0.6 to 1.15 for eight in ten. Most bulk selenides read about 0.7, as did Ge₂Sb₂Te₅, the best-measured film, while one laboratory's films and two Te-rich glasses mostly read high. It followed the changes among bulk Ge–Ga–Se glasses, but among like tellurides it did worse than assuming none. Other temperatures are unchecked, and many such glasses soften or crystallise below 600 K.", "at_300_k_w_per_m_k": 0.125, "along_x_y_and_z_at_300_k_w_per_m_k": [0.126, 0.122, 0.126], "by_temperature_w_per_m_k": {"100 K": 0.117, "150 K": 0.122, "200 K": 0.124, "250 K": 0.124, "300 K": 0.125, "400 K": 0.125, "500 K": 0.125, "600 K": 0.126}}, "dielectric_response": {"method": "Perturbation theory in r²SCAN+rVV10 by our DFT code, on one shifted k-point, with the ions' part from the harmonic modes at Γ. One soft mode can dominate that part in a cell.", "known_error": "These weren't checked against measurements, and defect levels in a quenched cell's gap can inflate them. In 99 chalcogenide cells the electronic constant was a median 6% above that of a method in VASP, and the static one 9%. In this cell, the program warned that the k-points may be too few for this response.", "electronic_dielectric_constant": 16.2, "static_dielectric_constant": 39.1, "mean_born_charges_e": {"In": 2.91, "Se": -2.07, "Te": -0.41}}, "run_times": ["r²SCAN+rVV10 relaxation, perturbation theory with a field and Allen–Feldman sums in our DFT code (97 atoms): 2,730 s on 16 vCPUs (AMD EPYC)."]}